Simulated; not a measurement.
{"formula": "Y4Ir3Ga16", "space_group": "P4/mmm", "property": "optical response and colour of a metal", "method": {"name": "r²SCAN", "program": "dft", "known_error": "In our tests on 21 metals, its reflectance near 633 nm missed the measured one by 4 percentage points in the median, but by 19 to 28 in copper, TiN and AuAl₂, and in an earlier test by 38 in VN."}, "notes": ["The spectrum is that of independent particles, without local fields or spin–orbit coupling. The free electrons' damping isn't calculated, but taken as 0.1 eV. The transitions between bands are smeared by 0.1 eV, and their lifetimes, which would smooth peaks and dips, are left out.", "A reflectance is a flat surface's at normal incidence, and the colour is that of its mirror reflection in daylight. They and ε are means over polarisations. The film is free-standing and has that mean ε, and the sunlight is AM1.5G. The sphere is far smaller than the wavelength, and a value for a range is a mean over photon energy.", "The lowest plasmon is taken as the first energy at which ε₁ rises through zero with an ε₂ under 2, or under 5 if that zero is sharp. The strongest peak of energy loss can lie far higher. Over 8 eV ε₁ often grazes zero, so the plasmon can be many eV wide, and another zero could have counted. Its energy hasn't been tested against measurement."], "structure": {"cell": {"a": 6.109, "c": 11.118}, "sites": [["Y", "4i", 0, 0.5, 0.1947], ["Ir", "1a", 0, 0, 0], ["Ir", "2e", 0, 0.5, 0.5], ["Ga", "2g", 0, 0, 0.2252], ["Ga", "2h", 0.5, 0.5, 0.1946], ["Ga", "4j", 0.2889, 0.2889, 0], ["Ga", "8r", 0.2481, 0.2481, 0.3804]], "relaxed_in": "r²SCAN", "starting_structure": "a guess, made by putting other elements into another crystal's structure, and relaxing or resizing it with learned potentials"}, "values": {"unscreened_plasma_energy_of_free_electrons_eV": 2.87, "least_unscreened_plasma_energy_over_polarisations_eV": 1.94, "polarisation_of_plasmon_and_onset": "across c", "lowest_plasmon_eV": 14.87, "interband_onset_eV": null, "reflectance_percent": {"450 nm": 56, "550 nm": 55, "633 nm": 58, "650 nm": 58}, "permittivity_at_633_nm": {"ε1": 4.3, "ε2": 30}, "interband_ε2": {"0.5 eV": 27, "0.75 eV": 22, "1 eV": 26, "1.25 eV": 30, "1.5 eV": 34, "2 eV": 30, "3 eV": 18, "5 eV": 11}, "colour_CIELAB": {"L*": 80, "a*": 1, "b*": 1, "C*": 2}, "sunlight_absorbed_by_an_opaque_piece_percent": 44, "daylight_through_a_10_nm_film_percent": 17, "width_of_hyperbolic_range_eV": 0.0, "absorption_of_a_small_sphere_in_water_um2_per_um3": {"400 to 700 nm": 11, "700 to 1350 nm": 3.1}, "mean_interband_ε2_from_800_to_2500_nm": 27}, "ground_state": {"method": "r²SCAN", "program": "dft", "energy_above_hull_meV_per_atom": 0, "magnetic_order": "none"}, "notes_on_the_results": {"notes": ["The free electrons' plasma energy is 2.87 eV (3.2 across c and 1.9 along c). The plasmon is given for light polarised across c, where the crystal conducts best. That polarisation's ε₁ first rises through zero at 0.59 eV, but with an ε₂ of 23 that is too damped to count as a plasmon. The lowest zero that is sharp, or has little loss, is the plasmon at 14.87 eV.", "Up to 8 eV, the mean ε₂ of the transitions between bands has a local peak of 33 at 1.6 eV. For light polarised across c, the ε₂ of the transitions between bands is already over 1 at 0.3 eV, the lowest energy that is looked at, so no onset is given. A clear window, in which it stays under 1 just above the plasmon, is looked for only where the plasmon lies under 5 eV.", "At 633 nm, depending on the polarisation, it reflects 57% across c and 60% along c, a contrast of 3 points.", "The absorption of a small sphere of it in water has no strong, clear peak between 0.5 and 5 eV, but rises to 49 μm² per μm³ by 5 eV. The sphere's plasmon needs ε₁ near −3.5 and a small ε₂.", "From 0.3 eV, the lowest energy that is looked at, to 0.58 eV, ε₁ is negative for one polarisation and positive for another, and that is the widest of several such stretches. But to count as hyperbolic it has to be larger in size than ε₂ in both, and no such range is 0.05 eV wide. Within that stretch it comes nearest at 0.52 eV, where ε is −11 + 27i across c and 15 + 39i along c."]}, "run_times": {"this_property": ["r²SCAN single point with independent-particle optics (23 atoms, 150 k-points, 75-point k-mesh for the optics, 309 bands, k·p interpolation between the k-points): 3.2 min on 4 vCPUs (Intel Xeon)."]}}